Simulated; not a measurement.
{"formula": "Mg3SnTe4", "space_group": "I-42m", "property": "refractive index and optical absorption", "method": {"name": "r²SCAN+rVV10 by independent particles, moved to HSE06's gap, without excitons, local fields, phonons or spin–orbit coupling", "program": "dft", "known_error": "In our tests on 54 crystals with direct gaps over 1.2 eV, it missed the refractive index measured below the gap by 3% on average, while Abbe numbers were about a quarter too high, and absorption near the edge was often only half the measured."}, "notes": ["If p, d or f levels of Te form a band edge, spin–orbit coupling mixes them, which can brighten a weak or forbidden transition, though not one that parity forbids.", "The onsets share the error of HSE06's gap. In our tests on 150 semiconductors to which it gave 1 to 4 eV, HSE06 missed the measured gap by 0.3 eV on average, and was up to about 1 eV too narrow in ionic ones.", "Coordinates of k are in the reciprocal axes of the conventional cell.", "The remaining notes are on the crystal's structure and ground state.", "Without spin–orbit coupling, a narrow gap in r²SCAN+rVV10 of a compound of Sb, Te, Hg or Tl can be too wide as well as too narrow."], "caution": "Some of these results are doubtful; see the notes after them.", "structure": {"cell": {"a": 6.629, "c": 13.143}, "sites": [["Mg", "2a", 0, 0, 0], ["Mg", "4d", 0, 0.5, 0.25], ["Sn", "2b", 0, 0, 0.5], ["Te", "8i", 0.2301, 0.2301, 0.1338]], "relaxed_in": "r²SCAN+rVV10", "starting_structure": "a calculated one from the Alexandria database"}, "values": {"refractive_index_at_long_wavelengths": 2.6, "electronic_permittivity": 6.74, "refractive_index_at_589_nm": 3.5, "refractive_index_at_589_nm_by_polarisation": {"across c": 3.68, "along c": 3.1}, "birefringence_at_long_wavelengths": 0.073, "birefringence_at_589_nm": 0.581, "abbe_number": null, "onset_of_direct_absorption_at_1_per_μm_eV": 2.1, "onset_above_band_gap_eV": 0.68, "onset_of_direct_absorption_at_10_per_μm_eV": 2.18, "direct_absorption_at_589_nm_per_μm": 1.2, "efficiency_of_an_ideal_solar_cell_0.5_μm_thick_by_direct_absorption_percent": 12.5}, "ground_state": {"method": "r²SCAN+rVV10", "program": "dft", "energy_above_hull_meV_per_atom": 121, "magnetic_order": "none"}, "notes_on_the_results": {"notes": ["Every transition is moved up by 0.32 eV, which makes the least direct gap 2.10 eV, as in HSE06. The band gap in HSE06 is 1.43 eV, and without phonons nothing is absorbed between the two.", "The transition across r²SCAN+rVV10's least direct gap, at a point near k = (0.56, 0, 0), is weak: its Kane energy 2|p|²/m is 0.40 eV, as a mean over polarisations (0.60 across c and 0.00 along c). The first transition at that point whose mean Kane energy is 1 eV or more lies 1.65 eV higher. But absorption is strong just above that gap, so the transition across the least direct gap doesn't describe the edge.", "The polarisations' onsets lie close together: their spread, from where one reaches 1 per μm to where all do, is 0.05 eV.", "Up to 9 eV, the mean ε₂, smoothed by 0.1 eV, has peaks of 7.0 at 2.4 eV and 14 at 4.5 eV.", "Light of 589 nm lies above the direct gap, so the index there is the real part of a complex one, which we haven't tested and which can change fast with the wavelength. The mean index doesn't rise from 656 nm to 486, where it is 3.03 and 2.48, so it has no Abbe number.", "Sunlight (AM1.5G) offers 31.8 mA/cm² above the band gap of 1.43 eV, of which a film 500 nm thick on a mirror, with no reflection at its front, absorbs 12.3 by direct transitions. With only the radiative loss of a perfect absorber with that gap, a film's efficiency would be 12.5%. With so indirect a gap a real film also absorbs with a phonon's help, as silicon does, and could be far more efficient.", "Spin–orbit coupling, which is left out, narrows the least direct gap by 0.09 eV, and may move the onsets by as much."]}, "run_times": {"this_property": ["HSE06 single point with band energies (8 atoms, 75 k-points, bands at 5 k-points): 33 s on 16 vCPUs (Intel Xeon).", "r²SCAN+rVV10 single point with independent-particle optics (8 atoms, 75 k-points, 104 bands, k·p interpolation between the k-points): 56 s on 4 vCPUs (Intel Xeon).", "r²SCAN+rVV10 single point with independent-particle optics (8 atoms, 75 k-points, 1 k-point for the optics, 17 empty bands): 43 s on 4 vCPUs (Intel Xeon).", "Together these used 15 vCPU-minutes."]}}